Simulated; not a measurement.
{"series": "Decomposition of MO2F in the gas", "what_changes": "the metal M", "about": "These values are gathered from the members' own records, and the series may have further members that aren't given here. A pair of members is compared in the methods that have both. The methods disagree on it if two put it in opposite orders, each by more than any stated margin, and it's otherwise too close to tell if one is within that margin. Signs are counted likewise. A percentage is null where the mean size is within the margin. Agreement between methods doesn't show that they're right.", "quantities": [{"quantity": "log10 of the forward rate per second of the first step of decomposition, or of a ceiling on it, at 300 °C", "methods_and_checks": ["Single points in Gaussian bases in the DFT code, on PBE0-D3(BJ) structures, for the single steps that a search with the learned potential OrbMol-v2 found likeliest. Saddles have transition-state theory's rates, and bonds that break without one a ceiling, from rejoining at every collision. The rates are for 10 Pa of the vapour in 100 Pa of N2, and are forward ones alone, so less is lost where the products rejoin. Surfaces, chains and routes of several steps aren't counted, and can be far faster. Against 5 measured rates of silanes' and aluminium alkyls' eliminations at high pressure, the rates were off by a mean factor of 18.1 in ωB97M-V, 19.8 in PBE0-D3(BJ) and 86.0 in r²SCAN-D4. As free-energy barriers, in ωB97M-V, 8 differences between them of over 0.2 eV (0.68 on average) were 29% off, and 100% had the right sign. So ωB97M-V missed our pass mark (tenfold, with differences under 50% off and 85% right in sign). No transition metal's rate was checked, nor the slowing at low pressure."], "members": [{"member": "MoO2F", "note": "In ωB97M-V at 300 °C the fastest is MoO2F → MoO2 + F, which has only a ceiling. It's for single molecules, with no oligomer counted. Its own record has doubts.", "ωB97M-V": -37.8, "PBE0-D3(BJ)": -36.9, "r²SCAN-D4": -38.6, "ωB97M(2)": -38.1, "CCSD(T)": -37.7}, {"member": "WO2F", "note": "In ωB97M-V at 300 °C the fastest is WO2F → WO2 + F, which has only a ceiling. It's for single molecules, with no oligomer counted. Its own record has doubts.", "ωB97M-V": -40.9, "PBE0-D3(BJ)": -40.4, "r²SCAN-D4": -41.8, "ωB97M(2)": -40.2, "CCSD(T)": -39.2}], "agreement": {"margin": 0.5, "all methods": {"on_each_member's_sign": {"agree": 2, "disagree": 0}, "on_each_pair's_order": {"agree": 1, "disagree": 0}}, "PBE0-D3(BJ) against ωB97M-V": {"on_each_member's_sign": {"agree": 2, "disagree": 0}, "on_each_pair's_order": {"agree": 1, "disagree": 0}, "mean_difference": 0.7, "mean_absolute_difference_as_percent_of_the_mean_size": 1.8, "mean_absolute_difference_in_changes_between_members_as_percent_of_their_mean_size": 12.9}, "r²SCAN-D4 against ωB97M-V": {"on_each_member's_sign": {"agree": 2, "disagree": 0}, "on_each_pair's_order": {"agree": 1, "disagree": 0}, "mean_difference": -0.85, "mean_absolute_difference_as_percent_of_the_mean_size": 2.2, "mean_absolute_difference_in_changes_between_members_as_percent_of_their_mean_size": 3.2}, "ωB97M(2) against ωB97M-V": {"on_each_member's_sign": {"agree": 2, "disagree": 0}, "on_each_pair's_order": {"agree": 1, "disagree": 0}, "mean_difference": 0.2, "mean_absolute_difference_as_percent_of_the_mean_size": 1.3, "mean_absolute_difference_in_changes_between_members_as_percent_of_their_mean_size": 32.3}, "CCSD(T) against ωB97M-V": {"on_each_member's_sign": {"agree": 2, "disagree": 0}, "on_each_pair's_order": {"agree": 1, "disagree": 0}, "mean_difference": 0.9, "mean_absolute_difference_as_percent_of_the_mean_size": 2.3, "mean_absolute_difference_in_changes_between_members_as_percent_of_their_mean_size": 51.6}}}]}